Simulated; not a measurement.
{"formula": "YbSnI4", "space_group": "P2/m", "property": "spin–orbit splittings at the band edges", "method": {"name": "r²SCAN with spin–orbit coupling", "program": "dft", "known_error": "In our tests on 11 semiconductors with no atom heavier than tellurium, r²SCAN's split-off energies were typically 5% under the measured ones (in Carrier and Wei, arXiv:cond-mat/0403409), while its gaps are usually too narrow, and its spin splittings have had only one test against measurement (Sakano et al., arXiv:1205.3005)."}, "notes": ["The bands, and so the gap, were made self-consistent with spin–orbit coupling, with no atom moved.", "The crystal has an inversion, which with time reversal keeps every level twofold, so no band's spins are split.", "Coordinates of k are in the reciprocal axes of the conventional cell.", "The remaining notes are on the crystal's structure and ground state.", "r²SCAN binds trivalent Yb too weakly, by about 0.6 eV for each Yb atom beyond its usual error, and divalent YbCl₂ by 0.4, in our tests against measurement.", "r²SCAN puts ytterbium's filled 4f states too high, so the real gap may be much wider than r²SCAN's.", "The ground state's two gaps alone don't show whether spin–orbit coupling has inverted the bands.", "With spin–orbit coupling a gap in r²SCAN+rVV10 is usually too narrow, unless the bands are inverted, so it needn't be nearer the real one than the gap without."], "values": {"r²SCAN_gap_without_the_coupling_eV": 0.58, "r²SCAN_gap_with_the_coupling_eV": 0.18, "valence_top_at": "zone-boundary point k = (0, 0, 0.5)", "conduction_bottom_at": "near k = (0.17, 0, 0)", "valence_spin_splitting_meV": 0, "valence_spin_splitting_coefficient_α_eV_Å": 0, "conduction_spin_splitting_meV": 0, "conduction_spin_splitting_coefficient_α_eV_Å": 0}, "structure": {"cell": {"a": 6.968, "b": 4.436, "c": 7.77, "beta": 90.44}, "sites": [["Yb", "1a", 0, 0, 0], ["Sn", "1f", 0, 0.5, 0.5], ["I", "2m", 0.2616, 0, 0.3255], ["I", "2n", 0.2566, 0.5, 0.8407]], "relaxed_in": "r²SCAN+rVV10", "starting_structure": "a calculated one from the Open Quantum Materials Database"}, "ground_state": {"method": "r²SCAN+rVV10", "program": "dft", "energy_above_hull_meV_per_atom": 0, "magnetic_order": "none"}, "notes_on_the_results": {"notes": ["Without the coupling, neither edge is a threefold level that lies clear of the other bands, so no split-off energy is given."]}, "run_times": {"this_property": ["r²SCAN single point, 2 runs (6 atoms): 14 s (48 k-points) and 29 s (168 k-points) on 4 vCPUs (Intel Xeon).", "r²SCAN single point with band energies (6 atoms, 90 k-points, bands at 164 k-points): 10 s on 16 vCPUs (Intel Xeon).", "r²SCAN single point with band energies (6 atoms, 90 k-points, bands at 31 k-points): 24 s on 4 vCPUs (Intel Xeon).", "r²SCAN+SOC single point with band energies (6 atoms, 60 k-points, with a search for the band edges over many further k-points): 17 s on 16 vCPUs (Intel Xeon).", "Together these used 12 vCPU-minutes."]}}